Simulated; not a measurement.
{"material": "amorphous SiO₂/largely crystalline HfO₂ with an oxide layer of Pr, at 3.6×10¹⁴ cations/cm²", "family": "thinner and thicker dipole layers between amorphous silica and largely crystalline hafnia", "design": {"dopant": "Pr", "codopant": null, "share": 50, "cations": 4}, "added_cations_1e14_per_cm2": {"Pr": 3.63}, "method": "Learned potentials made this structure. NEP89 quenched the two films, and PET-MAD relaxed them, and then, with every mass set to 25 u, melted the middle of the stack at 5000 K, held it at 3200 K for 4.5 ps, cooled it to 1400 K in 9 ps and then to 100 K, and relaxed it. r²SCAN in our DFT code at 500 eV (PAW, Γ point, dipole correction) then relaxed it for up to 12 steps, towards 0.12 eV/Å. Atoms tagged 0 stayed where the potentials put them, and those tagged 2 moved as one body. The undoped stacks' and crystalline oxides' values were calculated beforehand in our DFT code, with the same PAW files. A threshold shift is the vacuum step of a blank, which is the same stack with a layer of HfO₂, less this stack's. The learned potential is poor for open 4f shells, so it melted La in place of Pr, and only the DFT relaxation tells the two apart. There Pr is trivalent, with its 4f electrons held in the core, so their levels are left out of the gap. The blank's layer has as many cations as this one. What HSE06 adds to the blank is taken from a blank with eight. No cell was tested for whether bonds still join the silica to the hafnia.", "check_against_measurements": "At this dose the method failed its check. With La, Al and Y, mean shifts from the blank were 0.165 V off, where predicting no shift gives 0.166, though the three came out in the measured order. From the stack with no layer, which wasn't the check's zero, they were 0.05 V off. The measured values were interpolated or scaled from other doses, and the other elements and quantities are unchecked at this one. No measured shift was compared for Pr.", "limits": "There is no silicon channel, gate metal or fixed charge, and the layer was put at the interface by hand. The potentials have no explicit long-range electrostatics. PET-MAD's energies favour large dipoles more than r²SCAN's do, so it probably exaggerates differences between layers. The slab's free faces can set its gap. The melt's height is fixed by an assumed volume for each oxide, which the added thickness mostly repeats.", "note": "This is one small glass. Its step scatters from glass to glass by 0.6 to 1.2 V, depending on the layer, so only the mean of many is a prediction. A state's shares are as our DFT code divides it among the atoms, and another division would give other shares.", "caution": "Some of these results are doubtful; see the notes after them.", "zero_of_the_shifts": "The blank only adds HfO₂ to HfO₂, which should shift nothing, yet its vacuum step lies 0.21 ± 0.05 V from that of the stack with no layer, for an unknown cause. So the zero of these shifts is unsure by about that much, and those from the blank were mostly more negative than the measured ones.", "threshold_shift_of_all_cells_V": {"mean": -0.309, "standard_error": 0.072, "cells": 127, "mean_from_the_stack_with_no_layer": -0.095}, "r2SCAN": {"vacuum_step_hafnia_less_silica_eV": -0.242, "slab_gap_eV": 4.466, "highest_filled_state_shares": {"Si": 0.0, "O": 0.95, "Hf": 0.05, "Pr": 0.0}, "lowest_empty_state_shares": {"Si": 0.21, "O": 0.67, "Hf": 0.04, "Pr": 0.08}, "threshold_shift_V": -1.115, "largest_force_left_eV_per_angstrom": 0.105, "dopants": {"Pr": {"effective_coordination_number": 5.28, "oxygen_bond_angstrom": 2.393, "share_of_its_oxygens_on_Si": 0.61, "share_of_its_oxygens_on_Hf": 0.56}}, "Si_O_Si_bridges": 43, "oxygens_on_one_Si": 10, "O_O_bonds": 0}, "structure_from_the_learned_potentials": {"cell_angstrom": [10.5, 10.5, 28.0], "elements": "Si Si O O O O Si Si O Si Si Si O O Si O O O O O Si Si Si O Si Si O O Si Si O Si O O O O O Si Si O O O O O O O O O O O Si O Si O O O Si O O O Si O O O O O O O O Si Si O O O O O O O O Hf Hf O Hf Hf O O Hf O O Hf Hf O O O Hf O O O O O O O Hf O O Hf Hf Hf Hf O O Hf Hf O O O Hf Hf O O O O O O Hf O O Hf Hf O O O O Hf O O Hf O O O Hf O Hf O O Pr Pr O O O O O Pr Pr", "tags": "0101000101110111110101010110000011101111000110111011010110100001100110101222221122222221122112121212111111122221122122211121221212122111112211111111111111", "positions_angstrom": [[0.085, 1.847, 6.301], [1.213, 8.405, 9.442], [5.733, 1.923, 8.964], [9.101, 4.235, 12.75], [9.48, 2.924, 5.67], [9.494, 8.159, 6.241], [8.336, 3.964, 6.297], [2.409, 10.099, 12.06], [6.788, 7.422, 6.011], [3.119, 2.542, 13.259], [6.904, 1.667, 10.02], [4.874, 8.721, 12.801], [6.843, 3.628, 5.722], [2.127, 3.793, 12.918], [4.31, 6.458, 11.045], [3.858, 6.203, 15.396], [4.422, 7.209, 12.477], [1.724, 9.323, 13.256], [8.656, 5.58, 6.192], [8.573, 5.908, 10.638], [0.212, 9.227, 6.592], [8.803, 4.104, 14.409], [4.4, 2.756, 8.568], [7.262, 3.566, 14.38], [8.275, 7.118, 6.673], [8.828, 7.29, 9.786], [1.803, 9.468, 10.585], [4.267, 8.167, 5.23], [3.259, 9.254, 5.98], [3.869, 7.798, 8.348], [1.657, 8.867, 5.869], [5.261, 3.991, 5.983], [5.701, 9.536, 18.941], [5.416, 5.248, 11.15], [8.645, 10.007, 12.655], [4.216, 2.88, 5.358], [4.627, 8.804, 14.435], [5.953, 8.202, 15.286], [9.518, 4.696, 11.249], [3.975, 3.338, 10.006], [1.594, 2.156, 5.752], [10.28, 0.24, 6.105], [2.362, 7.375, 8.776], [4.615, 7.5, 9.814], [6.431, 8.787, 12.433], [8.092, 7.309, 8.293], [8.347, 1.54, 9.32], [2.509, 1.234, 12.44], [6.621, 2.967, 10.984], [3.715, 9.208, 7.55], [5.143, 3.646, 11.125], [8.106, 8.538, 10.5], [5.203, 6.975, 5.909], [1.459, 6.277, 13.489], [8.313, 3.641, 7.877], [9.651, 9.601, 15.258], [7.553, 9.601, 11.567], [0.012, 2.103, 7.903], [10.439, 7.508, 9.914], [4.516, 6.73, 7.349], [3.172, 1.799, 6.029], [5.078, 5.465, 5.283], [3.427, 1.845, 7.64], [0.509, 5.218, 11.324], [9.658, 3.528, 10.126], [3.462, 0.288, 5.473], [4.916, 3.97, 7.595], [2.888, 5.738, 11.191], [6.746, 0.319, 10.879], [9.313, 2.744, 8.771], [1.766, 5.264, 12.303], [0.502, 9.185, 8.211], [8.222, 9.552, 18.999], [4.334, 4.293, 20.958], [1.858, 2.538, 22.715], [4.667, 6.042, 22.769], [9.917, 2.535, 22.77], [1.858, 6.04, 22.716], [0.311, 7.654, 16.851], [9.459, 5.951, 17.338], [3.224, 9.539, 21.242], [7.107, 9.541, 22.714], [5.812, 7.788, 22.344], [0.56, 4.285, 22.345], [4.334, 0.79, 20.958], [1.806, 7.79, 20.757], [0.559, 7.786, 22.344], [3.002, 7.921, 17.231], [4.547, 3.096, 12.523], [0.563, 0.786, 22.345], [8.475, 9.538, 21.242], [8.152, 4.277, 17.219], [5.368, 4.255, 16.84], [9.587, 0.787, 20.957], [4.111, 2.484, 17.258], [7.057, 7.786, 20.757], [0.456, 9.471, 18.776], [1.858, 9.538, 22.715], [0.378, 6.063, 18.87], [7.108, 6.041, 22.717], [0.419, 2.562, 18.946], [2.949, 9.595, 19.171], [6.754, 4.291, 18.597], [8.261, 7.735, 17.057], [8.185, 2.495, 19.071], [1.523, 7.745, 18.646], [1.522, 4.289, 18.671], [3.223, 6.042, 21.243], [5.809, 0.789, 22.345], [4.666, 9.539, 22.769], [7.104, 2.538, 22.714], [4.205, 9.656, 17.612], [9.545, 9.55, 17.278], [9.917, 6.036, 22.767], [1.807, 4.289, 20.759], [5.7, 6.112, 18.629], [8.474, 2.536, 21.243], [8.474, 6.037, 21.242], [4.664, 2.542, 22.77], [7.06, 9.342, 15.073], [2.968, 2.481, 19.034], [9.52, 2.815, 15.166], [9.584, 4.285, 20.958], [8.144, 0.85, 17.006], [3.224, 2.541, 21.242], [7.056, 0.788, 20.758], [0.125, 0.851, 17.152], [5.809, 4.29, 22.346], [9.526, 2.597, 17.395], [7.054, 4.29, 20.759], [8.202, 6.082, 19.074], [1.807, 0.791, 20.757], [9.585, 7.788, 20.955], [6.924, 7.813, 18.612], [2.896, 0.715, 17.137], [2.912, 6.052, 19.083], [6.827, 0.831, 18.584], [5.508, 8.074, 16.853], [4.335, 7.791, 20.956], [9.917, 9.536, 22.769], [1.524, 0.81, 18.65], [2.909, 4.255, 17.216], [4.088, 5.939, 17.345], [5.389, 0.764, 17.034], [3.65, 2.556, 14.794], [2.116, 7.808, 14.917], [8.195, 0.872, 14.578], [5.631, 2.569, 18.725], [0.18, 4.291, 17.129], [6.555, 6.85, 14.654], [9.158, 5.565, 15.093], [4.028, 9.78, 11.966], [5.317, 4.702, 14.437], [8.76, 7.829, 14.222]]}, "structure_after_r2SCAN": {"cell_angstrom": [10.5, 10.5, 28.0], "elements": "Si Si O O O O Si Si O Si Si Si O O Si O O O O O Si Si Si O Si Si O O Si Si O Si O O O O O Si Si O O O O O O O O O O O Si O Si O O O Si O O O Si O O O O O O O O Si Si O O O O O O O O Hf Hf O Hf Hf O O Hf O O Hf Hf O O O Hf O O O O O O O Hf O O Hf Hf Hf Hf O O Hf Hf O O O Hf Hf O O O O O O Hf O O Hf Hf O O O O Hf O O Hf O O O Hf O Hf O O Pr Pr O O O O O Pr Pr", "tags": "0101000101110111110101010110000011101111000110111011010110100001100110101222221122222221122112121212111111122221122122211121221212122111112211111111111111", "positions_angstrom": [[0.085, 1.847, 6.301], [1.22, 8.423, 9.44], [5.733, 1.923, 8.964], [9.181, 4.31, 12.671], [9.48, 2.924, 5.67], [9.494, 8.159, 6.241], [8.336, 3.964, 6.297], [2.417, 10.19, 11.974], [6.788, 7.422, 6.011], [3.127, 2.623, 13.2], [6.916, 1.69, 9.999], [4.827, 8.787, 12.684], [6.843, 3.628, 5.722], [2.154, 3.872, 12.834], [4.329, 6.485, 11.005], [3.813, 6.354, 15.217], [4.36, 7.266, 12.418], [1.743, 9.427, 13.17], [8.656, 5.58, 6.192], [8.583, 5.932, 10.588], [0.212, 9.227, 6.592], [8.795, 4.23, 14.293], [4.4, 2.756, 8.568], [7.259, 3.696, 14.214], [8.275, 7.118, 6.673], [8.836, 7.322, 9.769], [1.8, 9.535, 10.519], [4.267, 8.167, 5.23], [3.259, 9.254, 5.98], [3.869, 7.798, 8.348], [1.657, 8.867, 5.869], [5.261, 3.991, 5.983], [5.655, 9.71, 18.738], [5.449, 5.29, 11.164], [8.61, 10.041, 12.582], [4.216, 2.88, 5.358], [4.57, 8.93, 14.305], [5.916, 8.35, 15.133], [9.554, 4.736, 11.172], [4.002, 3.372, 9.997], [1.594, 2.156, 5.752], [10.28, 0.24, 6.105], [2.362, 7.375, 8.776], [4.65, 7.528, 9.784], [6.384, 8.782, 12.31], [8.092, 7.309, 8.293], [8.346, 1.523, 9.283], [2.536, 1.321, 12.368], [6.657, 3.009, 10.944], [3.715, 9.208, 7.55], [5.179, 3.683, 11.102], [8.098, 8.58, 10.438], [5.203, 6.975, 5.909], [1.38, 6.359, 13.291], [8.313, 3.641, 7.877], [9.642, 9.817, 15.106], [7.521, 9.622, 11.507], [0.012, 2.103, 7.903], [10.44, 7.55, 9.934], [4.516, 6.73, 7.349], [3.172, 1.799, 6.029], [5.078, 5.465, 5.283], [3.427, 1.845, 7.64], [0.569, 5.197, 11.109], [9.624, 3.502, 10.127], [3.462, 0.288, 5.473], [4.916, 3.97, 7.595], [2.924, 5.745, 11.087], [6.712, 0.358, 10.862], [9.313, 2.744, 8.771], [1.758, 5.31, 12.169], [0.502, 9.185, 8.211], [8.173, 9.731, 18.79], [4.283, 4.475, 20.742], [1.806, 2.72, 22.5], [4.615, 6.225, 22.554], [9.865, 2.718, 22.554], [1.807, 6.222, 22.501], [0.315, 7.762, 16.588], [9.445, 6.116, 17.148], [3.172, 9.722, 21.027], [7.055, 9.723, 22.498], [5.76, 7.971, 22.128], [0.509, 4.467, 22.13], [4.283, 0.973, 20.743], [1.755, 7.972, 20.541], [0.508, 7.968, 22.128], [2.982, 8.094, 17.028], [4.587, 3.144, 12.502], [0.511, 0.968, 22.13], [8.423, 9.721, 21.027], [8.129, 4.442, 17.02], [5.355, 4.444, 16.623], [9.535, 0.969, 20.742], [4.065, 2.644, 17.025], [7.006, 7.968, 20.541], [0.422, 9.621, 18.552], [1.806, 9.72, 22.5], [0.343, 6.242, 18.681], [7.057, 6.223, 22.501], [0.38, 2.739, 18.763], [2.905, 9.773, 18.956], [6.72, 4.46, 18.384], [8.252, 7.914, 16.832], [8.131, 2.666, 18.863], [1.495, 7.908, 18.433], [1.494, 4.455, 18.466], [3.172, 6.224, 21.027], [5.758, 0.971, 22.129], [4.614, 9.721, 22.554], [7.053, 2.72, 22.499], [4.17, 9.826, 17.411], [9.504, 9.763, 17.104], [9.866, 6.219, 22.552], [1.755, 4.471, 20.544], [5.675, 6.283, 18.435], [8.422, 2.718, 21.028], [8.423, 6.219, 21.027], [4.612, 2.724, 22.555], [6.994, 9.509, 14.907], [2.921, 2.65, 18.819], [9.514, 2.945, 15.032], [9.533, 4.467, 20.743], [8.116, 1.014, 16.81], [3.173, 2.723, 21.027], [7.005, 0.97, 20.543], [0.103, 1.033, 16.971], [5.758, 4.472, 22.13], [9.502, 2.769, 17.223], [7.003, 4.472, 20.544], [8.169, 6.269, 18.857], [1.755, 0.973, 20.542], [9.534, 7.97, 20.74], [6.899, 7.985, 18.404], [2.862, 0.882, 16.933], [2.879, 6.233, 18.871], [6.771, 1.009, 18.377], [5.484, 8.219, 16.691], [4.284, 7.973, 20.74], [9.865, 9.718, 22.554], [1.498, 0.986, 18.446], [2.89, 4.425, 17.02], [4.07, 6.104, 17.162], [5.363, 0.928, 16.821], [3.641, 2.675, 14.741], [2.057, 7.862, 14.782], [8.17, 1.021, 14.428], [5.587, 2.749, 18.499], [0.16, 4.461, 16.937], [6.511, 6.985, 14.518], [9.14, 5.708, 14.93], [4.024, 9.85, 11.816], [5.299, 4.858, 14.288], [8.714, 7.982, 14.178]]}, "notes_on_the_results": {"known_limit": "Where our DFT code holds a lanthanide's 4f shell in the core, it uses pslibrary's PAW files with an added f projector. That projector was set by agreement with VASP, so a repeat in VASP isn't wholly independent. "}, "run_times": ["melt and quench of 2 cells with the learned potential PET-MAD, 64 runs (154 atoms): 2,975 to 7,373 s each on 4 vCPUs (AMD EPYC, Intel Xeon).", "r²SCAN relaxation in our DFT code, 128 runs (154 atoms): 126 to 710 s each on 16 vCPUs (AMD EPYC, Intel Xeon).", "HSE06 single point in our DFT code, 4 runs (154 atoms): 412 to 942 s each on 16 vCPUs (AMD EPYC, Intel Xeon)."]}